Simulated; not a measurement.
{"formula": "NaTb(SO4)2·H2O", "space_group": "P3_121", "property": "electronic permittivity and Born charges", "method": {"name": "HSE06 perturbation theory, with the ions held, on the structure from r²SCAN", "program": "our DFT code", "known_error": "In our tests of HSE06 on 19 crystals without moments, the electronic permittivity was typically 2% from the measured one, and at worst 35% too low, but no tested crystal was molecular or hydrogen-bonded or had 4f in the core."}, "notes": ["The indices and the reflectance, at normal incidence, hold well below the gap and above the vibrations, and the polarisability is by Clausius and Mossotti's relation. A single permittivity is a mean over directions, and the single index and the reflectance follow from the mean electronic permittivity. The principal indices are listed lowest first, and the birefringence is their spread.", "Tensors have x along a and y in the plane of a and b, and a Born tensor is that of the atom at its site's listed position, with a row for each direction of the field. An element's sites are numbered in the structure's order.", "The remaining notes are on the crystal's structure and ground state.", "Tb is calculated as trivalent, with its 4f electrons held in the core, so their moment and levels are left out. Its PAW file is pslibrary's, regenerated with an added f projector that was set by agreement with VASP.", "Tb's filled 4f level can really lie above the anions' bands, and narrow the gap greatly.", "The gap in r²SCAN is usually too narrow, unless a real 4f level lies inside it."], "caution": "Some of these results are doubtful; see the notes after them.", "structure": {"cell": {"a": 6.848, "c": 12.687}, "sites": [["Na", "3a", 0.4733, 0, "1/3"], ["Tb", "3b", 0.4369, 0, "5/6"], ["H", "6c", 0.0425, 0.9506, 0.5432], ["S", "6c", 0.014, 0.4567, 0.4074], ["O", "3b", 0.0878, 0, "5/6"], ["O", "6c", 0.126, 0.3846, 0.9947], ["O", "6c", 0.1274, 0.6209, 0.8503], ["O", "6c", 0.1332, 0.6485, 0.3339], ["O", "6c", 0.1725, 0.414, 0.4682]], "relaxed_in": "r²SCAN", "starting_structure": "a calculated one from the Materials Project"}, "values": {"electronic_permittivity": 2.49, "refractive_index": 1.58, "principal_refractive_indices": [1.561, 1.561, 1.611], "birefringence": 0.05, "reflectance_below_the_gap": 0.05, "electronic_polarisability_Å3_per_formula_unit": 13.6, "electronic_permittivity_tensor": [[2.44, 0, 0], [0, 2.44, 0], [0, 0, 2.6]], "born_charges_e": [{"site": "Na", "mean": 1.18, "tensor": [[1.01, 0, 0], [0, 1.31, 0.01], [0, -0.04, 1.23]]}, {"site": "Tb", "mean": 3.92, "tensor": [[3.46, 0, 0], [0, 4.04, 0.01], [0, -0.18, 4.26]]}, {"site": "H", "mean": 0.49, "tensor": [[0.69, 0.04, 0.12], [0.09, 0.36, 0.04], [0.12, 0.01, 0.43]]}, {"site": "S", "mean": 3.56, "tensor": [[3.99, -0.13, -0.09], [0.05, 2.76, 0.18], [0.11, 0.07, 3.93]]}, {"site": "O1", "mean": -0.96, "tensor": [[-1.2, 0, 0], [0, -0.92, -0.06], [0, -0.04, -0.75]]}, {"site": "O2", "mean": -1.48, "tensor": [[-1.53, 0.13, -0.37], [0.11, -1.01, 0.06], [-0.37, 0.04, -1.92]]}, {"site": "O3", "mean": -1.59, "tensor": [[-1.03, -0.56, 0.27], [-0.51, -2.16, 0.75], [0.25, 0.73, -1.58]]}, {"site": "O4", "mean": -1.43, "tensor": [[-1.03, -0.15, 0.07], [-0.15, -1.4, 0.32], [0.04, 0.32, -1.85]]}, {"site": "O5", "mean": -1.62, "tensor": [[-2.5, -0.01, -0.71], [-0.09, -0.99, 0], [-0.78, 0.02, -1.38]]}]}, "ground_state": {"method": "r²SCAN", "program": "our DFT code", "energy_above_hull_meV_per_atom": 0, "magnetic_order_without_4f_moments": "none"}, "notes_on_the_results": {"notes": ["The structure's stability wasn't tested in HSE06. In r²SCAN a vibration at Γ is imaginary, at 143i cm⁻¹."]}, "run_times": {"this_property": ["Our DFT code, HSE06 single point (45 atoms, 9 k-points): 2.2 min on 16 vCPUs (Intel Xeon).", "Our DFT code, HSE06 DFPT permittivity and Born charges with their ground state (45 atoms, 9 k-points): 5.1 min on 32 vCPUs (Intel Xeon).", "Together these used 3.3 vCPU-hours."]}}